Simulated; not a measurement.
{"formula": "Ba3Ga2Si3", "space_group": "Cmcm", "property": "orbital make-up of the electronic states", "method": {"name": "r²SCAN, with Löwdin's projections of the states", "program": "our DFT code", "known_error": "In our tests on 61 crystals, our DFT code and VASP agreed within 0.05 eV on a centre and 1 point on a share nine times in ten, but another choice of orbitals often changes a share by 10 to 60% of itself, and typically moves a centre by 0.1 eV, or by 0.3 for an early metal's d and 0.7 for a metal's p."}, "notes": ["Our DFT code projects the states on free atoms' orbitals, made orthogonal by Löwdin's method, and our own script averages over energy, so counts and shares are approximate.", "A shell's centre is the mean energy of the middle 80% of its filled states, over all its element's atoms, and its marks are the means around their 10% and 90% points. Its count includes its share of the bonds, so a formally empty shell has one too.", "Energies are from the Fermi level, and states are counted down to −17 eV. A shell may have gaps between its marks, so its centre is a mean and needn't be a level. Weight in a distant band can pull a mark far out, and the centre too.", "Densities of states are of both spins, and are converged to about 5%, except beside narrow peaks and in dips. Those at the Fermi level are averaged over about 0.1 eV, so beside a steep edge they take in its tail.", "The rest of the states lies in shells that aren't named, such as most elements' outer s, or in no orbital, as between the atoms. Most metals' empty p shells aren't projected on, so their neighbours' counts and shares take in part of that weight.", "The empty d shell of Ba is projected on for the shares, and not for the counts.", "The d shell of Ba is wide enough to take in part of the neighbours' states, so its weight at the Fermi level can be too high.", "These states are calculated without spin–orbit coupling, which would split Ba 5p."], "values": {"filled_shells": {"Ba 5p": {"electrons_per_atom": 5.9, "centre_eV": -14.05, "lower_mark_eV": -14.5, "upper_mark_eV": -13.2}, "Ga 4s": {"electrons_per_atom": 1.2, "centre_eV": -6.96, "lower_mark_eV": -10.0, "upper_mark_eV": -3.5}, "Ga 4p": {"electrons_per_atom": 2.4, "centre_eV": -3.68, "lower_mark_eV": -9.6, "upper_mark_eV": -1.2}, "Si 3p": {"electrons_per_atom": 3.4, "centre_eV": -2.26, "lower_mark_eV": -6.7, "upper_mark_eV": -0.7}}, "states_at_the_fermi_level_per_eV_per_atom": 0.27, "mean_states_per_eV_per_atom_in_ranges_from_the_fermi_level": {"−1.5 to 0 eV": 0.42, "−0.3 to 0 eV": 0.23, "0 to 0.3 eV": 0.33, "0 to 1.5 eV": 0.49}, "shares_at_the_fermi_level_percent": {"Ba 5d": 42, "Si 3p": 33, "Ga 4p": 11, "Ga 4s": 2, "the rest": 13}, "states_at_the_fermi_level_per_eV_per_atom_of_its_element": {"Ba 5d": 0.3, "Ga 4s": 0.016, "Ga 4p": 0.11, "Si 3p": 0.24}}, "structure": {"cell": {"a": 4.592, "b": 12.795, "c": 15.102}, "sites": [["Ba", "4c", 0, 0.1446, 0.25], ["Ba", "8f", 0, 0.4288, 0.1027], ["Ga", "8f", 0, 0.2668, 0.5994], ["Si", "4c", 0, 0.8361, 0.25], ["Si", "8f", 0, 0.164, 0.043]], "relaxed_in": "r²SCAN", "starting_structure": "a calculated one from the Alexandria database"}, "ground_state": {"method": "r²SCAN", "program": "our DFT code", "energy_above_hull_meV_per_atom": 102, "magnetic_order": "none"}, "notes_on_the_results": {"notes": ["Within 1.5 eV of the Fermi level the density of states, per eV and atom and averaged over about 0.1 eV, is highest (0.85) at the upper end of that range. Within 1.5 eV of the Fermi level it is lowest (0.20) at −0.10 eV."]}, "run_times": {"this_property": ["Our DFT code, r²SCAN single point with density of states, 2 runs (16 atoms, 192 k-points, 1,125-point k-mesh for the density of states): 66 to 74 s each on 16 vCPUs (Intel Xeon).", "Of these, the runs added for the analysis of the shells (methods run: r²SCAN) used 20 vCPU-minutes.", "Of these, the runs added for the analysis of the Fermi level (methods run: r²SCAN) used 18 vCPU-minutes.", "A calculation may also rest on runs that weren't added for it."]}}